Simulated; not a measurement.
{"formula": "InAs", "space_group": "F-43m", "property": "point defect", "of": {"defect": "interstitial Cl"}, "method": {"name": "HSE06 supercell at one k-point, with the atoms relaxed from where r²SCAN+rVV10 left them after a search in PBEsol, and corrected for its size, with r²SCAN+rVV10's changes of energy in a larger supercell of 128 atoms", "program": "VASP 6.6.1, with our DFT code for the band gap and the permittivities, and pydefect 0.10.1 for the correction", "known_error": "This sort of defect wasn't checked systematically, but donors' levels deeper than 0.1 eV were 0.3 eV from measured ones on average, and anion vacancies' 0.5 eV; those tests had no larger supercell and no relaxation in the hybrid. This method failed a later check on impurities in Ge, which was that check's only host with a gap under 1 eV. It missed 9 of 19 measured levels, and we allowed at most a fifth. With each missed one put at a band edge, it was off by 31% of the gap on average, and a guess of mid-gap by 24%. That leaves out 11 more, which it hadn't settled or hadn't been run for."}, "notes": ["Charges from +1 to −1 were calculated, in a supercell of 54 atoms whose images lie 12.9 Å apart. There, at one mean-value k-point, away from Γ, VASP relaxed eleven defect structures with PBEsol, and then, with r²SCAN+rVV10, the best at each charge that the defect held. A relaxation stops, often at its first step in the second functional, once it is predicted to gain under 4 meV more in the first or 8 meV in the second, and that gain is counted. One that runs out of steps may have up to 50 meV left. The size correction (after Kumagai and Oba) uses a static permittivity of 14.9, from our DFT code's perturbation theory with r²SCAN. That functional gives this crystal a direct gap of only 0.15 eV, so the permittivity is a rough one, from a coarse k-mesh that avoids the points of high symmetry.", "VASP then relaxed the perfect cell and four of the defect's structures in HSE06, on the same lattice but without dispersion forces. The perfect cell's atoms hardly moved. The valence-band top is the perfect cell's highest level, moved by r²SCAN's step from its k-point to the true top, and the gap of 0.4 eV is HSE06's by our DFT code.", "A shallow level's depth isn't the hybrid's own, since the model takes its mass and permittivity from the study in r²SCAN."], "caution": "Some of these results are doubtful; see the notes after them.", "values": {"host_band_gap_eV": 0.43, "stable_charges": [1, 0], "transition_levels": [{"charges": "+1/0", "above_valence_band_eV": 0.43, "below_conduction_band_eV": 0.0, "kind": "shallow donor"}]}, "structure": {"cell": {"a": 6.082}, "sites": [["In", "4a", 0, 0, 0], ["As", "4c", 0.25, 0.25, 0.25]], "relaxed_in": "r²SCAN+rVV10", "starting_structure": "a measured one from the Crystallography Open Database"}, "ground_state": {"method": "r²SCAN+rVV10", "program": "our DFT code", "energy_above_hull_meV_per_atom": 0, "magnetic_order": "none"}, "notes_on_the_results": {"notes": ["With r²SCAN+rVV10, VASP also relaxed the states that are stable or nearly so in a larger supercell, of 128 atoms whose images lie 17.2 Å apart, and corrected them likewise. That changed their energies by +0.31 eV at +1. HSE06 wasn't run in that cell, and its energies at those charges are given the same changes.", "As the Fermi level rises through the gap, the defect's charge goes from +1 to 0. (+1/0) is shallow: no deeper state of its electron was found, and a hydrogen-like model with a calculated band mass of 0.046 free-electron masses binds it by under 0.01 eV. No negative state was found to be stable in the gap (though the crossing (+1/−1) lies only 0.35 eV inside the conduction band).", "Counting from the valence-band top, the study from r²SCAN+rVV10's energies, in the same gap, has (+1/0) shallow, under 0.01 eV from the conduction-band bottom by a hydrogen-like model.", "At a charge of +1, it has 1 In at 2.47 Å and 1 As at 2.64 Å, and one As atom has moved 1.2 Å away from it.", "At a charge of −1 it can rearrange, but the best such structure that was found misses being stable by 0.71 eV where it comes nearest: it has 4 In at 2.64 to 2.68 Å and 6 As at 3.15 Å.", "The defect's own relaxation in HSE06 gained 0.01 eV at +1, 0.00 eV at 0 and 0.00 eV at −1.", "Only its likeliest places were calculated, so a lower one may have been missed. With so narrow a gap in r²SCAN the bands are far from parabolic, so the band mass is rough, and so is a shallow level's depth. Only the nearest neighbours are listed, so longer bonds may be left out.", "The functionals r²SCAN+rVV10, HSE06 and DD-RSH-CAM agree that this defect can turn positive (a donor level), and that it is stable at a charge of +1 and 0. A level counts here however deep it is, and needn't dope the crystal. The one level that can be compared is (+1/0): r²SCAN+rVV10, HSE06 and DD-RSH-CAM make it shallow by the same hydrogen-like model, and differ by 2% of the gap. These results aren't independent: each hybrid starts from r²SCAN+rVV10's structures and spins and tries no other charge, and r²SCAN+rVV10 takes HSE06's band edges.", "Across a series of dopants between the atoms in this crystal, r²SCAN+rVV10 and HSE06 only partly agree on the trend of the levels that both give as values. Among 6 dopants, 15 pairs of those levels have the same charges and lie at least 5% of the gap apart in some functional, and both put 11 of these pairs in the same order. That leaves out any level that one of them doesn't settle, on which they may agree less. On whether a dopant can turn positive, negative, both or neither anywhere in the gap, they agree for 11 of the 11 whose stable charges both give. DD-RSH-CAM has too few of those levels to be compared.", "The remaining notes are on the crystal's structure and ground state.", "In r²SCAN+rVV10, a gap as narrow as this crystal's is often half the real one, or less."]}, "run_times": {"this_property": ["Our DFT code, r²SCAN single point, 2 runs (2 atoms): 2 s (6×6×6 k-mesh) and 6 s (9×9×9 k-mesh) on 4 vCPUs (AMD EPYC 9R45).", "Our DFT code, r²SCAN single point with band energies, 4 runs (2 atoms, 7×7×7 k-mesh): from 3 s (bands at 2 k-points) to 5 s (bands at 4 k-points) on 4 vCPUs, summing to 16 s.", "Our DFT code, HSE06 single point with band energies, 2 runs (2 atoms, 7×7×7 k-mesh): 5 s (bands at 1 k-point) and 17 s (bands at 2 k-points) on 16 vCPUs (AMD EPYC).", "Our DFT code, r²SCAN DFPT permittivity and Born charges with their ground state (2 atoms, 5×5×5 k-mesh): 16 s on 4 vCPUs (Intel Xeon Platinum 8488C).", "Our DFT code, r²SCAN DFPT Γ-point phonons with their ground state (2 atoms, 5×5×5 k-mesh): 31 s on 4 vCPUs (Intel Xeon Platinum 8259CL).", "pydefect, finite-size charge corrections, 14 runs: 2 to 3 s each on 4 vCPUs, summing to 31 s.", "Its runs, timed or not, include those on the perfect crystal, and the semilocal search for the defect's structures."]}}